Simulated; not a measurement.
{"formula": "RhSn4", "space_group": "P3_121", "property": "electric field gradients and quadrupole couplings", "method": {"name": "r²SCAN", "program": "dft", "known_error": "In our tests on 74 crystals, 83 quadrupole couplings of various elements lay typically 10% from the measured ones, and within 25% four times in five, though small ones can be far off."}, "notes": ["The gradients are for atoms at rest. Vzz is the tensor's principal value of largest size. A site's number counts its element's sites in the structure's order.", "Spin–orbit coupling is left out, which can move the gradients at and beside Sn. In our tests it moved some heavy elements' by next to nothing, and Bi's in Bi₂Se₃ by over half.", "The remaining notes are on the crystal's structure and ground state.", "r²SCAN puts grey tin, the reference for Sn, about 0.1 eV per atom too far below white tin, the metal (against the real difference in Mehl et al., arXiv:2010.07168). So a metal's formation energy can be about 0.1 eV too high for each Sn atom, as our fit to measured intermetallics also finds, with a wide scatter. That changes its energy above the hull only where elemental Sn is a competing phase."], "caution": "Some of these results are doubtful; see the notes after them.", "structure": {"cell": {"a": 6.833, "c": 8.653}, "sites": [["Rh", "3a", 0.3113, 0, "1/3"], ["Sn", "3b", 0.0828, 0, "5/6"], ["Sn", "3b", 0.627, 0, "5/6"], ["Sn", "6c", 0.2371, 0.497, 0.9322]], "relaxed_in": "r²SCAN", "starting_structure": "a calculated one from the Materials Cloud three-dimensional crystals database, as copied in the data set Massive Atomic Diversity"}, "values": {"sites": {"Rh": {"Vzz_1e21_V_per_m2": 1.49, "asymmetry": 0.79, "Vzz_axis": "at right angles to c"}, "Sn1": {"Vzz_1e21_V_per_m2": 3.39, "asymmetry": 0.94}, "Sn2": {"Vzz_1e21_V_per_m2": -7.95, "asymmetry": 0.05}, "Sn3": {"Vzz_1e21_V_per_m2": 18.6, "asymmetry": 0.51}}}, "ground_state": {"method": "r²SCAN", "program": "dft", "energy_above_hull_meV_per_atom": 25, "magnetic_order": "none"}, "notes_on_the_results": {"notes": ["By Löwdin's projections, Rh's d orbitals hold 8.46 electrons, and dxy + dx²−y² − (dxz + dyz)/2 − dz² is +0.07, with z along the axis of Vzz. These counts move charge from anions to cations, so they compare only between sites with like neighbours, and to about 0.03 electron. A positive imbalance makes Vzz more positive, but uneven p orbitals, which aren't counted, often outweigh it.", "At Sn1, Sn2 and Sn3, a coarser mesh of k-points may change the gradient by up to a quarter, or by 0.04 × 10²¹ V/m² where it is small.", "Where the asymmetry is near 1, Vzz's sign and axis say little."]}, "run_times": {"this_property": ["r²SCAN single point with electric field gradients, 2 runs (15 atoms): 17 s (288 k-points) and 20 s (800 k-points) on 16 vCPUs (AMD EPYC).", "r²SCAN single point (15 atoms, 288 k-points): 33 s on 16 vCPUs (AMD EPYC).", "Together these used 19 vCPU-minutes."]}}